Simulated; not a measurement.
{"formula": "Hf4CoSi", "space_group": "I422", "property": "electric field gradients and quadrupole couplings", "method": {"name": "r²SCAN", "program": "dft", "known_error": "In our tests on 74 crystals, none a known magnet or with a U, 83 quadrupole couplings lay typically 10% from the measured ones, but small ones can be far off, and in four salts with nearly degenerate d orbitals Fe's Mössbauer splittings were mostly 1.6 to 3 times too large."}, "notes": ["The gradients are for atoms at rest. Vzz is the tensor's principal value of largest size. A coupling is the size of eQVzz/h, for the isotope's tabulated quadrupole moment Q (Stone, IAEA, INDC(NDS)-0833, 2021).", "Spin–orbit coupling is left out, which can move the gradients at and beside Hf. In our tests it moved some heavy elements' by next to nothing, and Bi's in Bi₂Se₃ by over half.", "The remaining notes are on the crystal's structure and ground state.", "r²SCAN puts the magnetic metals Cr, Fe and Co too low in energy beside many of their compounds, so one that has been made can seem unstable, most of all where that element is among its competing phases.", "r²SCAN can give a metal moments that are too large, or that the real one lacks, and can choose the wrong order."], "caution": "Some of these results are doubtful; see the notes after them.", "structure": {"cell": {"a": 6.414, "c": 5.334}, "sites": [["Hf", "8j", 0.1628, 0.6628, 0.25], ["Co", "2a", 0, 0, 0], ["Si", "2b", 0, 0, 0.5]], "relaxed_in": "r²SCAN", "starting_structure": "a calculated one from the Open Quantum Materials Database"}, "values": {"sites": {"Hf": {"Vzz_1e21_V_per_m2": 16.2, "asymmetry": 0.27, "isotope": "177Hf", "quadrupole_coupling_size_MHz": 1318, "highest_NQR_line_MHz": 280}, "Co": {"Vzz_1e21_V_per_m2": -1.38, "asymmetry": 0.06, "Vzz_axis": "along c (towards a neighbouring Si)", "isotope": "59Co", "quadrupole_coupling_size_MHz": 14.1, "highest_NQR_line_MHz": 3.01}, "Si": {"Vzz_1e21_V_per_m2": 2.5, "asymmetry": 0.02}}}, "ground_state": {"method": "r²SCAN", "program": "dft", "energy_above_hull_meV_per_atom": 82, "magnetic_order": "antiferromagnetic"}, "notes_on_the_results": {"notes": ["By Löwdin's projections, Co's d orbitals hold 7.82 electrons, and dxy + dx²−y² − (dxz + dyz)/2 − dz² is +0.06, with z along the axis of Vzz. These counts move charge from anions to cations, so they compare only between sites with like neighbours, and to about 0.03 electron. A positive imbalance makes Vzz more positive, but uneven p orbitals, which aren't counted, often outweigh it.", "At Hf and Si, a coarser mesh of k-points may change the gradient by up to a quarter, or by 0.04 × 10²¹ V/m² where it is small.", "The gradients are those of the magnetic state, whose order, uneven filling of the orbitals or slight distortion can give a site a gradient or an asymmetry that the structure's symmetry forbids. Where it makes a site's atoms differ, the largest is given. Vzz runs from +15.6 to +16.2 at Hf. An NQR line leaves out the hyperfine field of that order, which would split it."]}, "run_times": {"this_property": ["r²SCAN single point with electric field gradients, 2 runs (24 atoms, spin-polarised): 2.1 min (192 k-points) and 3.0 min (432 k-points) on 16 vCPUs (Intel Xeon).", "r²SCAN single point (24 atoms, 192 k-points, spin-polarised): 2.3 min on 16 vCPUs (Intel Xeon).", "Together these used 2.0 vCPU-hours."]}}